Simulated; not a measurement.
{"conductor": "RuAl (CsCl type)", "boundary": "Σ7 (321)[-111] symmetric tilt boundary", "disorientation_deg": 38.2, "guest": "W in place of Ru", "series": ["The resistance that guests add to the Σ7 (321)[-111] symmetric tilt boundary of RuAl (CsCl type)", "The resistance that W adds to conductors' grain boundaries"], "method": "Landauer transmission at zero bias between two semi-infinite perfect crystals, from plane-wave PAW DFT in our DFT code, in r²SCAN, PBEsol and LAK (the meta-GGA of Lebeda, Aschebrock and Kümmel), all on one structure. The junction's potential comes from a slab of 122 atoms, with about 15 Å or more of each crystal, k-points that span 38 Å or more, a Gaussian smearing of 0.1 eV and no search for lower electronic states. Each crystal's potential comes from a bulk run of its own. The plane waves fade out smoothly around 450 eV in r²SCAN, 360 eV in PBEsol and 570 eV in LAK. The conductance per area, G, is averaged over the electrons' energies at 300 K, with the atoms at rest, and is summed over 475 inequivalent k-points in r²SCAN, which the program refined. With G₁ and G₂ the perfect crystals' ballistic conductances, the specific resistance is 1/G − (1/G₁ + 1/G₂)/2, a formula that takes the arriving electrons' directions to be randomised. 1 fΩ m² is 10⁻¹⁵ Ω m². Those sizes and methods are of the cell with 3.0 guests per nm². The clean boundary has the same cutoffs, in its own repeat.", "structure_found_by": "The clean boundary is flat, ordered and at 0 K. 764 trials on interatomic potentials, ranked by the learned potential PET-MAD, proposed its forms, at the crystal's own composition. r²SCAN relaxed the best in a periodic bicrystal, whose boundaries are about 12 Å apart, and this is the lowest that ended soundly, or the simplest that ties with it. It was then set between two perfect crystals at r²SCAN's lattice, which were held at the offset of that bicrystal's grains, and r²SCAN relaxed the 19 Å between them again, in a slab with about 7 Å or more of each. At 1.0 guests per nm², a learned potential proposed the guest's sites, r²SCAN relaxed 8 of them, and the lowest sound one was taken. Each denser cell starts from that site in a smaller repeat, with no new search, so it needn't be the lowest form at its coverage, and whether it would form wasn't calculated. Every cell was relaxed as a bicrystal with guests at one of its two boundaries, whose grains could part and slide, and then between perfect crystals as the clean one was. The guests are an ordered array, and not a random one. The dilute guest had no moment over 0.1 μB, so no cell has spin.", "tests": "On 15 ordered grain boundaries in 11 conductors, 25 Å of each crystal in the slab changed the resistance by at most 0.5%. Relaxing a region about 10 Å thicker around each of those boundaries changed its resistance by at most 2%. As a second code, SIESTA with TBtrans repeated 200 of our smaller ordered boundaries in PBEsol, on the same structures and by the same formula. Of those, 95 had a guest, and 183 were drawn at random. It gave no result on 2 more. Our DFT code's whole resistance differed from SIESTA's by a median 1.3%, and by at most 20%. In seven null tests, in which the guest was the host's own atom in a shaken supercell, the resistance came within 1.5% of the clean boundary's, and our margin for a real change is twice that. Without the refined run, what the guests add in the main method moved by a median 0.2% of the clean boundary's resistance, and by at most 3%, in 51 cells of 19 cases. A null test at copper's coherent twin was then 3.6% off, so without that run the margin is 7% at a boundary that reflects under a tenth.", "lab_check": "We found no usable measurement of what a known amount of an impurity adds to a boundary's resistance. On elemental metals' clean boundaries this method missed its lab check, as in earlier studies, since real polycrystals resisted up to several times as much.", "the_dilute_site": {"about": "In r²SCAN, PBEsol and RPBE, on r²SCAN's structures, scaled to each method's lattice, at a fixed length and at 0 K. A negative energy favours the boundary over the guest's lowest such site in the bulk. In 20 tests, twice the area moved such an energy by about 0.04 eV on average (3 to 6% of the mean size), and by 0.2 eV at most. The lab check above isn't of these energies.", "sort": "in place of Ru", "distance_from_the_boundary's_plane_A": 1.27, "segregation_energy_eV": {"r²SCAN": -0.56, "PBEsol": -0.62, "RPBE": -0.57}}, "by_coverage": [{"guests_per_nm2": 1.0, "guests'_spacing_along_their_rows_and_between_those_A": [9.4, 10.6], "doubts": ["Some of these results are doubtful; see the notes after them."], "results": {"r²SCAN": {"specific_resistance_fOhm_m2": 1.1, "conductance_per_fOhm_m2": 0.5446, "perfect_crystal's_ballistic_conductance_per_fOhm_m2": 1.37, "percent_of_channels_reflected": 60.2, "program's_estimate_of_the_k_sum's_error_in_the_conductance_percent": 0.9}, "PBEsol": {"specific_resistance_fOhm_m2": 1.07, "conductance_per_fOhm_m2": 0.5563, "perfect_crystal's_ballistic_conductance_per_fOhm_m2": 1.37, "percent_of_channels_reflected": 59.3, "program's_estimate_of_the_k_sum's_error_in_the_conductance_percent": 0.9}, "LAK": {"specific_resistance_fOhm_m2": 1.15, "conductance_per_fOhm_m2": 0.5304, "perfect_crystal's_ballistic_conductance_per_fOhm_m2": 1.36, "percent_of_channels_reflected": 61.1, "program's_estimate_of_the_k_sum's_error_in_the_conductance_percent": 0.8}}, "clean_boundary's_specific_resistance_fOhm_m2": {"r²SCAN": 1.12, "PBEsol": 1.07, "LAK": 1.18}, "added_resistance_fOhm_m2": {"r²SCAN": -0.01, "PBEsol": 0.0, "LAK": -0.03}, "added_as_percent_of_the_clean": {"r²SCAN": -1, "PBEsol": 0, "LAK": -2}, "agreement": "The change is within our margin of 3% in every method.", "in_r²SCAN": {"guest's_neighbours_within_1.25_times_its_shortest_bonds_A": {"Ru": [2.48, 2.6, 2.62, 2.7, 2.92], "Al": [2.66, 2.7, 2.7, 2.81, 2.83, 2.89, 2.95]}, "widening_over_the_clean_boundary_A": 0.02, "grains'_slide_from_the_start_A": 0.07, "largest_change_in_a_distance_under_3.5_A_from_the_start_A": 0.1, "guest's_Bader_charge_e": -0.03}, "notes_on_the_results": {"doubts": ["In r²SCAN and PBEsol and LAK this cell or the clean one lacks the second, refined self-consistent run, so their difference is less sure."]}}, {"guests_per_nm2": 3.0, "guests'_spacing_along_their_rows_and_between_those_A": [5.2, 6.5], "doubts": ["Some of these results are doubtful; see the notes after them."], "results": {"r²SCAN": {"specific_resistance_fOhm_m2": 1.6, "conductance_per_fOhm_m2": 0.4296, "perfect_crystal's_ballistic_conductance_per_fOhm_m2": 1.37, "percent_of_channels_reflected": 68.6, "program's_estimate_of_the_k_sum's_error_in_the_conductance_percent": 0.6}, "PBEsol": {"specific_resistance_fOhm_m2": 1.53, "conductance_per_fOhm_m2": 0.4414, "perfect_crystal's_ballistic_conductance_per_fOhm_m2": 1.37, "percent_of_channels_reflected": 67.7, "program's_estimate_of_the_k_sum's_error_in_the_conductance_percent": 0.7}, "LAK": {"specific_resistance_fOhm_m2": 1.67, "conductance_per_fOhm_m2": 0.4154, "perfect_crystal's_ballistic_conductance_per_fOhm_m2": 1.36, "percent_of_channels_reflected": 69.5, "program's_estimate_of_the_k_sum's_error_in_the_conductance_percent": 0.7}}, "clean_boundary's_specific_resistance_fOhm_m2": {"r²SCAN": 1.12, "PBEsol": 1.07, "LAK": 1.18}, "added_resistance_fOhm_m2": {"r²SCAN": 0.48, "PBEsol": 0.47, "LAK": 0.49}, "added_as_percent_of_the_clean": {"r²SCAN": 43, "PBEsol": 44, "LAK": 42}, "agreement": "All 3 methods with a value have it raise the resistance, by 42% to 44%.", "in_r²SCAN": {"guest's_neighbours_within_1.25_times_its_shortest_bonds_A": {"Ru": [2.46, 2.5, 2.58, 2.66], "Al": [2.71, 2.72, 2.76, 2.86, 2.96, 3.08]}, "widening_over_the_clean_boundary_A": 0.24, "grains'_slide_from_the_start_A": 0.75, "largest_change_in_a_distance_under_3.5_A_from_the_start_A": 1.14, "guest's_Bader_charge_e": -0.04}, "notes_on_the_results": {"doubts": ["From its start at the searched site the grains slid by 0.8 Å, and neighbours' distances changed by up to 1.1 Å. So the boundary has changed its form, and the added resistance includes that.", "In r²SCAN and PBEsol and LAK this cell or the clean one lacks the second, refined self-consistent run, so their difference is less sure."]}}], "the_boundary": {"about": "In r²SCAN, for the clean boundary in the periodic bicrystal. A bond joins unlike atoms within 3.23 Å. An atom is disturbed if its neighbours lie, as a root mean square, over a tenth of the shortest bond from their places in either grain.", "lattice_constants_A": [2.983, 2.983, 2.983], "energy_J_m2": 1.542, "excess_volume_A3_per_A2": 0.24, "repeat's_area_A2": 33.3, "the_boundary's_plane_is": "no mirror or glide plane", "disturbed_atoms_per_nm2": 36.0, "net_bonds_missing_per_nm2": 9.0, "shortest_distances_A": {"bicrystal": {"Al–Al": 2.7, "Al–Ru": 2.43, "Ru–Ru": 2.59}, "bulk": {"Al–Al": 2.98, "Al–Ru": 2.58, "Ru–Ru": 2.98}}}, "structure_at_3.0_guests_per_nm2": {"guest's_place_among_the_atoms_between_counted_from_0": 19, "repeat_in_the_plane_A": [[5.1668, 0.0, 0.0], [1.7223, 6.4441, 0.0]], "lower_crystal": {"fills_the_heights_below_A": 3.213, "vectors_A": [[-5.1668, 0.0, 0.0], [-1.7223, -6.4441, 0.0], [1.7223, 2.3015, 0.7972]], "atoms_A": [["Ru", 1.818, 6.306, 6.003], ["Al", 2.679, 6.766, 8.395]]}, "atoms_between_A": [["Al", 6.116, 5.845, 3.617], ["Ru", 3.532, 5.847, 3.61], ["Al", 0.958, 1.71, 4.421], ["Ru", 3.539, 1.707, 4.408], ["Al", 2.654, 3.993, 5.201], ["Ru", 5.242, 4.009, 5.209], ["Al", 4.402, 6.328, 5.992], ["Ru", 1.813, 6.309, 6.001], ["Al", 4.407, 2.156, 6.809], ["Ru", 1.804, 2.155, 6.825], ["Ru", 3.555, 4.483, 7.564], ["Al", 6.141, 4.478, 7.593], ["Ru", 3.534, 0.339, 8.412], ["Al", 0.942, 0.266, 8.418], ["Al", 2.815, 2.692, 9.088], ["Ru", 5.432, 2.542, 9.31], ["Al", 4.4, 4.811, 9.828], ["Ru", 1.795, 4.877, 10.086], ["Al", 4.274, 0.846, 10.691], ["W", 1.714, 1.518, 11.285], ["Ru", 4.463, 5.72, 12.057], ["Al", 1.926, 5.643, 12.343], ["Ru", 2.735, 3.298, 12.637], ["Al", 5.317, 3.394, 12.77], ["Ru", 1.031, 1.11, 13.65], ["Al", 3.619, 1.061, 13.666], ["Ru", 6.167, 5.187, 14.482], ["Al", 3.598, 5.194, 14.492], ["Ru", 4.464, 2.891, 15.174], ["Al", 1.901, 2.919, 15.239], ["Ru", 2.715, 0.601, 16.033], ["Al", 5.292, 0.594, 16.085], ["Ru", 2.716, 4.735, 16.847], ["Al", 5.292, 4.728, 16.856], ["Al", 3.589, 2.443, 17.61], ["Ru", 0.999, 2.438, 17.633], ["Al", 1.85, 0.136, 18.429], ["Ru", 4.428, 0.139, 18.451], ["Al", 1.856, 4.275, 19.229], ["Ru", 4.438, 4.277, 19.24], ["Al", 5.312, 1.977, 20.026], ["Ru", 2.728, 1.976, 20.024], ["Al", 5.301, 6.117, 20.834], ["Ru", 2.72, 6.116, 20.827], ["Al", 3.582, 3.814, 21.626], ["Ru", 6.17, 3.813, 21.626]], "upper_crystal": {"fills_the_heights_above_A": 22.023, "vectors_A": [[5.1668, 0.0, 0.0], [1.7223, 6.4441, 0.0], [-1.7223, -2.3015, 0.7972]], "atoms_A": [["Ru", 4.445, 0.131, 18.436], ["Al", 3.584, -0.329, 20.827]]}}, "run_times": ["r²SCAN relaxation between two leads, in our DFT code (82 atoms): 14 s on one H200.", "r²SCAN relaxation of a bicrystal and its third vector, in our DFT code, 2 runs (180 atoms): 147 to 148 s each on 32 vCPUs (AMD EPYC).", "r²SCAN relaxation between two leads, in our DFT code, 2 runs (82 to 246 atoms): 54 to 241 s each on 32 vCPUs (AMD EPYC).", "r²SCAN transmission in our DFT code, 2 runs (122 to 366 atoms): 70 to 474 s each on one H100.", "PBEsol transmission in our DFT code, 2 runs (122 to 366 atoms): 61 to 374 s each on one H100.", "LAK transmission in our DFT code, 2 runs (122 to 366 atoms): 77 to 549 s each on one H100.", "r²SCAN transmission in our DFT code (122 atoms): 1,322 s on 32 vCPUs (Intel Xeon).", "PBEsol transmission in our DFT code (122 atoms): 525 s on 32 vCPUs (AMD EPYC).", "LAK transmission in our DFT code (122 atoms): 1,176 s on 32 vCPUs (Intel Xeon).", "r²SCAN relaxation of a bicrystal and its third vector, in our DFT code, 2 runs (60 atoms): 143 to 246 s each on 16 vCPUs (AMD EPYC 9755, Intel Xeon)."]}